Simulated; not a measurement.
{"fragment": "SiCl2N(CH3)2", "formula": "SiC2H6NCl2", "face": "tetragonal MoSi₂(112)", "about": "Part of a network of reactions for the thermal atomic layer deposition of MoSi2 on itself. The slab was cut from the crystal at rev-vdW-DF2's lattice (a = 3.215, c = 7.867 Å), and is 8.3 Å thick, with its lowest 57% of atoms held and Si outermost. In rev-vdW-DF2 it had the lowest surface energy of 19 endings of 9 low-index faces that aren't polar, each in its smallest cell, at chemical potentials midway between those of the film's equilibria with its two neighbouring solids. In rev-vdW-DF2's tests of this slab with Cl, CO and an adatom, a finer k-mesh than the energies' moved an energy of adsorption by up to 0.02 eV (1.8%), a wider cell (where the site was the same) by 0.03 eV (2.3%), and more held layers by 0.09 eV (7.4%), where the percentages are of those energies' mean size. Its outer atoms shift off their symmetric places, in patterns that lie within 0.02 eV a cell of one another. The film is taken to be this form of the crystal, though it may grow in another, or be amorphous.", "method": "Plane-wave PAW DFT. rev-vdW-DF2 made the structures and vibrations, from starts that learned potentials proposed, and r²SCAN+rVV10, optB88-vdW and RPBE are single points on those structures. optB88-vdW is close kin to rev-vdW-DF2, so their agreement shows little, and RPBE has no dispersion, so it binds large fragments too weakly. A star marks what is adsorbed. Each fragment is alone in its cell on a clean face, where a film that grows is crowded and rough. Energies are electronic, with no zero-point energy unless they say so. The slab is Mo24Si60, with its lowest 48 atoms held, in a cell of 1.24 nm² by 25 Å, with a dipole correction. Its k-mesh is 2×2 shifted for structures and 3×3 for energies, which are extrapolated from a Gaussian smearing of 0.2 eV. Each energy had a search for lower electronic states. rev-vdW-DF2's also tested for a magnet, and the other methods have spin only where it found one. Free molecules and solids were relaxed in rev-vdW-DF2 too, in cells and meshes of their own, and each method has one cutoff for them and the slab. Atoms count as bonded within 1.22 times the sum of their covalent radii plus 0.1 Å, and hollows of different stacking aren't told apart. Wavenumbers are with the slab held still, so by the reduced mass the stretch of a bond to one of its atoms is too low, by up to about half where that atom is much the lighter.", "search": "The learned potential PET-MAD relaxed 112 starts, which were made by docking it at random sites. It then tried 96 changes to the lowest. Another learned potential relaxed 144 more starts. DFT relaxed 5 of the proposed structures.", "known_errors": ["Against 9 binding energies of H, O and small molecules on Ru, Rh and Ir, derived from measurements, the mean absolute error was 0.33 eV (29% of the mean size) in rev-vdW-DF2, 0.49 (43%) in r²SCAN+rVV10, 0.33 (29%) in optB88-vdW and 0.29 (25%) in RPBE. In rev-vdW-DF2, all of them were too strong. RPBE's error is mostly that of NH₃ and two alkanes, which it binds too weakly or not at all. In rev-vdW-DF2, 7 differences between them of over 0.2 eV (0.61 on average) were 25% off, and 100% had the right sign. So rev-vdW-DF2 missed our pass mark (0.2 eV and 25%, with differences under 50% off and 85% right in sign). Trends between faces are barely tested. No measured case had a halogen, a precursor or a large ligand, or was on Mo or a compound.", "A random 75 early fragments were searched again, about three times as hard and from another seed. In rev-vdW-DF2 that found a state over 0.1 eV lower (3% of a mean formation energy) in 6 of them, by at most 0.8 eV. The larger ones among them had had about 50 to 65 starts on PET-MAD, where later ones have 112."], "first_starts_that_became_something_else_on_PET-MAD": {"SiClN(CH3)2* + Cl*": 27, "SiN(CH3)2* + 2 Cl*": 1}, "formation_energy_eV": {"reaction": "2 CH4(g) + NH3(g) + SiH4(g) + 2 HCl(g) → SiCl2N(CH3)2* + 5.5 H2(g)", "rev-vdW-DF2": -1.96, "r²SCAN+rVV10": -1.91, "optB88-vdW": -2.02, "RPBE": 0.18, "range": "2.20 eV, 145% of their mean size (0.11 eV without RPBE)", "signs": "differ, but only by RPBE's"}, "in_rev-vdW-DF2": {"bonded": "N to 1 Si; Si to 1 Mo and 1 Si", "bonds_to_the_slab_Å": {"N5–Si(s)": [1.94], "Si10–Mo(s)": [2.5], "Si10–Si(s)": [2.64]}, "own_bonds_Å": {"C1–N5": 1.49, "N5–C6": 1.49, "N5–Si10": 1.92, "Si10–Cl11": 2.11, "Si10–Cl12": 2.13}, "bader_charge_e": -0.51, "bader_charges_e": {"C1": 0.27, "N5": -1.51, "C6": 0.29, "Si10": 1.72, "Cl11": -0.75, "Cl12": -0.73}, "work_function_eV": {"clean": 4.58, "with_it": 4.15}, "d_band_centre_of_the_bonded_atoms_when_clean_eV": -0.28, "largest_move_of_a_slab_atom_Å": 0.33, "poses_and_their_eV_above_it_on_the_structures_mesh": [["N to 1 Si; Si to 1 Mo and 1 Si", 0.0], ["N to 1 Si; Si to 1 Mo and 2 Si", 0.0], ["N to 1 Si; Si to 1 Mo and 1 Si", 0.09]], "structure_Å": "C1 0.00 0.00 2.44; H2 0.25 0.28 3.47; H3 -0.38 -1.03 2.41; H4 0.91 0.06 1.82; N5 -1.05 0.92 1.91; C6 -2.27 0.80 2.75; H7 -2.62 -0.25 2.71; H8 -3.06 1.45 2.37; H9 -2.03 1.07 3.79; Si10 -0.35 2.65 1.44; Cl11 -1.76 3.88 2.41; Cl12 1.28 2.91 2.80; Si(s) -1.31 0.65 0.00; Mo(s) 0.03 2.56 -1.03"}, "run_times": ["a search for a fragment's poses with the learned potential PET-MAD (96 atoms): 840 s on 16 vCPUs (AMD EPYC).", "relaxations with a learned potential, and not DFT (96 atoms): 30 s on one shared H100.", "rev-vdW-DF2 relaxation of a slab, 6 runs (84 to 96 atoms): 23 to 276 s each on 16 vCPUs (AMD EPYC, Intel Xeon).", "rev-vdW-DF2 single point on a slab, with a search for lower electronic states, 4 runs (84 to 96 atoms): 16 to 376 s each on 16 vCPUs (AMD EPYC).", "r²SCAN+rVV10 single point on a slab, with a search for lower electronic states, 2 runs (84 to 96 atoms): 92 to 368 s each on 16 vCPUs (AMD EPYC, Intel Xeon).", "optB88-vdW single point on a slab, with a search for lower electronic states, 2 runs (84 to 96 atoms): 29 to 61 s each on 16 vCPUs (AMD EPYC).", "RPBE single point on a slab, with a search for lower electronic states, 2 runs (84 to 96 atoms): 41 to 52 s each on 16 vCPUs (AMD EPYC).", "rev-vdW-DF2 force constants of an adsorbate by finite differences in the DFT code, 2 runs (96 atoms): 677 to 878 s each on 16 vCPUs (AMD EPYC, Intel Xeon)."]}